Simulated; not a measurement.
{"formula": "Gd2O3", "space_group": "Ia-3", "property": "relaxed structure and ground state", "method": {"name": "r²SCAN+D3", "program": "dft", "in_general": "The crystal is relaxed with density functional theory in a plane-wave PAW code, using r²SCAN+D3, with spin. That is r²SCAN, a meta-GGA functional, with the D3(BJ) correction for dispersion forces. DFT starts from a learned potential's guess (PET-MAD or PET-OMat) where that lies near the starting structure, and from the starting structure too where the guess goes far. A few collinear magnetic orders are tried wherever a moment survives, and the relaxation keeps the starting symmetry unless such an order lowers it. All this is at 0 K, for perfectly ordered crystals, without zero-point energy, spin–orbit coupling or a Hubbard U. D3 adds an attraction between pairs of atoms, whose strength goes by their elements and their numbers of neighbours. It is used with Becke–Johnson damping and without its three-body term. D4 has one, but its pair terms differ too, since they depend on charges and have other fitted numbers. In the binding between layers, chains or molecules, that difference outweighed the triples in about half of 38 crystals that we compared. For some elements the pairs' strength can change abruptly with the number of neighbours, which put steps of up to 75 meV per atom in the energies of their measured crystals as we scaled the cells. Such steps turned up with Cr, Mn, Fe, Co, Ni, Ge, Mo, Tc, Ru, Pd, In, Sn, W, Re, Tl and Pb, though seldom with some of them."}, "values": {"volume_Å3_per_atom": 15.61, "density_g_per_cm3": 7.71, "formation_energy_eV_per_atom": -3.762, "band_gap_eV": 3.92, "least_direct_gap_eV": 3.97, "magnetic_order": "ferrimagnetic", "net_spin_moment_μB_per_formula_unit": 0.0, "largest_atomic_spin_moment_μB": 6.86}, "structure": {"cell": {"a": 10.768}, "sites": [["Gd", "8a", 0, 0, 0], ["Gd", "24d", 0.2812, 0, 0.25], ["O", "48e", 0.0993, 0.1411, 0.6291]], "relaxed_in": "r²SCAN+D3", "starting_structure": "a measured one from the Crystallography Open Database", "before_relaxation": {"space_group": "Ia-3", "cell": {"a": 10.811}, "sites": [["Gd", "8a", 0, 0, 0], ["Gd", "24d", 0.2793, 0, 0.25], ["O", "48e", 0.0986, 0.139, 0.624]]}}, "measured": ["Measured at 293 K: a = 10.811 Å (Delacotte et al., Chemistry of Materials, 2022; COD 4004084). The relaxed volume is 1.2% smaller. In the measured cell, the relaxed fractional coordinates put every atom within 0.06 Å of its measured place."], "notes_on_the_results": {"notes": ["Relaxed Gd₂O₃: space group Ia-3, 40 atoms in the primitive cell, 15.61 Å³ per atom, 7.71 g/cm³", "Neighbours: Gd1 has 6 O at 2.32 Å [GdO₆ octahedron, angles 79 to 101°]. Gd2 has 6 O (2 at 2.28, 2 at 2.29 and 2 at 2.38 Å). O has 4 Gd at 2.28 to 2.38 Å. The shortest Gd–Gd distance is 3.58 Å.", "Formation energy: −3.762 eV per atom, from ferromagnetic hcp Gd (space group P6_3/mmc) and O₂ molecules.", "Magnetism: undecided, since the lowest states are too close to rank with confidence. One has a net moment of 3.5 μB per formula unit, and the results here are for another, which is ferrimagnetic, with no net moment. Its opposed Gd moments are equal, as in an antiferromagnet, and it counts as ferrimagnetic only because no symmetry relates their sites. Spins are opposed in 2/3 of the Gd1–Gd2 pairs at 3.58 Å and in 2/3 of the Gd2–Gd2 pairs at 3.59 Å. The moments within atomic spheres, whose radii are about 0.4 of each atom's shortest bond and so grow with it, are Gd1 6.86; Gd2 6.85 and −6.85 μB.", "This is the lowest state found from 54 collinear starts. On the structure relaxed from parallel spins, rougher runs with fewer k-points give the states these energies in meV per Gd, by the share of pairs that are opposed: this order (2/3 of Gd1–Gd2 at 3.58 Å, 2/3 at 4.05 Å and none of Gd1–Gd1 at 5.38 Å), −5.2; half of Gd1–Gd2 at 3.58 Å, half at 4.05 Å and 2/3 of Gd1–Gd1 at 5.38 Å, −5.1; half of Gd1–Gd2 at 3.58 Å, half at 4.05 Å and none of Gd1–Gd1 at 5.38 Å, −5.1; all of Gd1–Gd2 at 3.58 Å, all at 4.05 Å and none of Gd1–Gd1 at 5.38 Å, −3.6; parallel, 0. With the full k-points, and relaxed only where that promised a gain, this state lies 5.2 meV per Gd below parallel spins. Relaxing this order promised next to no gain, so its structure is the one to which the parallel start relaxed. The list leaves out further states, from −5.1 up.", "Band gap (r²SCAN+D3): 3.92 eV, indirect, from H to Γ. Both edges belong to the spin of the positive moments. The least direct gap within one spin is 3.97 eV, at Γ."]}, "run_times": {"this_calculation": ["The learned potential PET-OMat, first guess at the structure, which DFT may not use (40 atoms): 10 s on 4 vCPUs (AMD EPYC).", "r²SCAN+D3 single point, 58 runs (spin-polarised): from 9 s (40 atoms, 3×3×3 k-mesh, light settings) to 3.6 min (40 atoms, 4×4×4 k-mesh) on 16 vCPUs, summing to 28 min.", "r²SCAN+D3 single point (40 atoms, 16 k-points, spin-polarised, light settings): 1.9 min on 4 vCPUs (Intel Xeon).", "r²SCAN+D3 relaxation (40 atoms, 3×3×3 k-mesh, spin-polarised, 4 steps): 14 s on 16 vCPUs (AMD EPYC).", "r²SCAN+D3 single point with band energies, 2 runs (40 atoms, 4×4×4 k-mesh, spin-polarised): 59 s (bands at 22 k-points) and 72 s (bands at 65 k-points) on 16 vCPUs (AMD EPYC).", "s-dftd3, D3 dispersion energies at several volumes (40 atoms): 1 s on 4 vCPUs (Intel Xeon).", "Together these used 8.3 vCPU-hours."]}}